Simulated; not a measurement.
{"formula": "RbTl2HoCl6", "space_group": "R3", "property": "band gap", "method": {"name": "HSE06, without phonons or spin–orbit coupling", "program": "our DFT code", "known_error": "In our tests on ten halides of Tl or Pb, HSE06 without spin–orbit coupling missed the measured gap by 0.3 eV on average, either way."}, "notes": ["Spin–orbit coupling, which is left out, may narrow this gap.", "In our tests on 202 insulators with thallium, it took 0.15 eV off the gap in the median, and up to 1.0.", "Real 4f levels can lie within the gap, and absorb light below it.", "The gap with spin–orbit coupling isn't calculated, since our PAW files with 4f electrons in the core are only scalar-relativistic.", "Coordinates of k are in the reciprocal axes of the conventional cell.", "The remaining notes are on the crystal's structure and ground state.", "Ho is calculated as trivalent, with its 4f electrons held in the core, so their moment and levels are left out. Its PAW file is pslibrary's, regenerated with an added f projector that was set by agreement with VASP."], "caution": "The crystal's structure or ground state is in some doubt; see the notes after the results.", "values": {"band_gap_eV": 5.25, "gap_type": "indirect", "valence_top_at": "zone-boundary point k = (0, 0, 1.5)", "conduction_bottom_at": "zone-boundary point k = (0, 0.5, 1)", "least_direct_gap_eV": 5.38, "least_direct_gap_at": "zone-boundary point k = (0, 0, 1.5)", "band_gap_with_spin_orbit_eV": null}, "structure": {"cell": {"a": 7.928, "c": 17.751}, "sites": [["Rb", "3a", 0, 0, 0], ["Tl", "3a", 0, 0, 0.231], ["Tl", "3a", 0, 0, 0.7446], ["Ho", "3a", 0, 0, 0.515], ["Cl", "9b", 0.0076, 0.7453, 0.6084], ["Cl", "9b", 0.0815, 0.3631, 0.1058]], "relaxed_in": "r²SCAN+rVV10", "starting_structure": "a calculated one from the Alexandria database"}, "ground_state": {"method": "r²SCAN+rVV10", "program": "our DFT code", "energy_above_hull_meV_per_atom": 50, "band_gap_eV": 4.62, "magnetic_order_without_4f_moments": "none"}, "notes_on_the_results": {"notes": ["The remaining notes are on the crystal's structure and ground state.", "The crystal's relaxation moved far from the starting structure."]}, "run_times": {"this_property": ["Our DFT code, HSE06 single point with band energies (10 atoms, 3×3×3 k-mesh, bands at 3 k-points): 99 s on 16 vCPUs (Intel Xeon)."]}}